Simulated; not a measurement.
{"formula": "Sc4Rh2Zn", "space_group": "R-3m", "property": "Bader charges", "method": {"name": "r²SCAN, with Bader's analysis of the density", "program": "our DFT code", "known_error": "In our tests on over 100 crystals, our DFT code's and VASP's mean charges of an element differed by 0.01 e in the median, and by about 0.3 e at most, in perchlorates, where our DFT code's match a calculation with all the electrons."}, "notes": ["A Bader charge is not an oxidation state: in a salt it's usually smaller, and in an alloy it also counts how the atoms share the space.", "Our own script averages the atoms' charges, and gives any maximum of the density on a bond between two like atoms of a non-metal or metalloid to those atoms.", "Electrons between the atoms, as in an electride, count as an atom's unless the density has a maximum there."], "values": {"mean_charges_e": {"Sc": 1.47, "Rh": -2.47, "Zn": -0.94}, "mean_basin_volumes_Å3": {"Sc": 12.1, "Rh": 32.5, "Zn": 19.7}}, "structure": {"cell": {"a": 4.585, "c": 21.942}, "sites": [["Sc", "6c", 0, 0, 0.1295], ["Sc", "6c", 0, 0, 0.381], ["Rh", "6c", 0, 0, 0.2537], ["Zn", "3a", 0, 0, 0]], "relaxed_in": "r²SCAN", "starting_structure": "a calculated one from the Alexandria database"}, "ground_state": {"method": "r²SCAN", "program": "our DFT code", "energy_above_hull_meV_per_atom": 62, "magnetic_order": "none"}, "run_times": {"this_property": ["Our DFT code, r²SCAN single point with Bader charges (7 atoms, 864 k-points): 20 s on 4 vCPUs (AMD EPYC)."]}}